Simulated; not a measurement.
{"formula": "CaCeAs2", "space_group": "R-3m", "property": "relaxed structure and formation energy", "method": {"name": "r²SCAN+rVV10", "program": "dft", "known_error": "On compounds with a large volume per atom in our tests, it missed measured formation enthalpies by 0.06 eV per atom and volumes by 1.7% on average. Its competing phases and elements may have used any of our builds. Put on one zero, their energies agreed within 0.13 meV per atom in nine of ten, but about one magnetic run in fifty ended in another state."}, "notes": ["A learned potential took the relaxation's first steps, and DFT finished it. No distortion of lower symmetry was looked for, except any that an order of spins or orbitals brings, so the crystal may be unstable against one.", "The hull is built from a list of measured and predicted phases of these elements, in the same method. Most of those were relaxed by a learned potential and then loosely by DFT, which in a few left the potential's cell as it was.", "The formation energy is relative to fcc Ca, fcc Ce and grey As.", "Our list of phases has no other structure of this formula, so none was compared.", "r²SCAN leaves the 4f electron of trivalent Ce at the Fermi level, which can make an insulator a metal. A partly filled 4f shell has several states in r²SCAN, and a calculation can end in one that is up to 0.1 eV per atom above the lowest."], "caution": "Some of these results are doubtful; see the notes after them.", "structure": {"cell": {"a": 4.23, "c": 20.334}, "sites": [["Ca", "3a", 0, 0, 0], ["Ce", "3b", 0, 0, 0.5], ["As", "6c", 0, 0, 0.2449]], "relaxed_in": "r²SCAN+rVV10", "before_relaxation": {"source": "a calculated one from the Alexandria database", "space_group": "R-3m", "cell": {"a": 4.262, "c": 20.423}, "sites": [["Ca", "3a", 0, 0, 0], ["Ce", "3b", 0, 0, 0.5], ["As", "6c", 0, 0, 0.2446]]}}, "values": {"formation_energy_eV_per_atom": -1.511, "energy_above_hull_meV_per_atom": 0, "cohesive_energy_eV_per_atom": 4.68, "band_gap_eV": 0.72, "gap_is_direct": false, "least_direct_gap_eV": 0.76, "density_g_per_cm3": 5.22, "volume_Å3_per_atom": 26.26, "magnetic_order": "none", "dimensions_of_bonding": 3, "is_polar": false, "nearest_neighbours_Å": {"Ce–As": 2.91, "Ca–As": 3.03}, "neighbours": {"Ca": "6 As at 3.03 Å [CaAs₆ octahedron]", "Ce": "6 As at 2.91 Å [CeAs₆ octahedron, angles 87 to 93°]", "As": "3 Ce at 2.91 Å and 3 Ca at 3.03 Å"}, "lowest_mixture_of_other_formulas": [{"formula": "CaCe5As6", "space_group": "C2/m", "share_of_atoms": 0.6, "formation_energy_eV_per_atom": -1.657, "structure_is_from": "Alexandria"}, {"formula": "CaAs", "space_group": "P-62m", "share_of_atoms": 0.4, "formation_energy_eV_per_atom": -1.292, "structure_is_from": "the Materials Project"}], "energy_above_that_mixture_meV_per_atom": 0}, "notes_on_the_results": {"notes": ["Through its 6 As, Ca shares edges with 6 Ca and 6 Ce, and corners with 6 Ce. Through its 6 As, Ce shares edges with 6 Ca and 6 Ce, and corners with 6 Ca.", "The relaxed crystal is itself among the listed phases, one from Alexandria.", "No moments survive from a start with parallel spins.", "The band gap is indirect, from Γ to the zone-boundary point k = (0, 0, 1.5). The least direct gap lies at Γ. Here k is in the reciprocal axes of the conventional cell.", "At its size, the gap in r²SCAN+rVV10 is typically 20 to 40% too narrow, by our tests, and can be under half the real one.", "Its Ce comes out tetravalent, with no moment, which is doubtful in a compound without N, O, F or Cl: in our tests Ce was trivalent in all 30 such compounds that had a gap and a measured structure, though most of their formulas ask for that. So the real crystal, if it exists, may have moments on Ce, and then a narrower gap or none, whatever the method's usual error."]}, "run_times": {"relaxation_and_ground_state": ["The learned potential PET-MAD, first guess at the structure, which DFT may not use (4 atoms): 13 s on 4 vCPUs (AMD EPYC).", "r²SCAN+rVV10 single point, 2 runs (4 atoms): 5 s (392 k-points) and 10 s (108 k-points, spin-polarised) on 4 vCPUs (AMD EPYC).", "r²SCAN+rVV10 relaxation (4 atoms, 196 k-points, 3 steps): 10 s on 4 vCPUs (AMD EPYC).", "r²SCAN+rVV10 single point with band energies, 2 runs (4 atoms, 242 k-points): 7 s (bands at 18 k-points) and 8 s (bands at 150 k-points) on 4 vCPUs (AMD EPYC).", "Together these used 3.5 vCPU-minutes."]}}